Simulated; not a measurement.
{"step": "Ru(EtCp)2* → Ru(cyclo[C(CHCH3)CHCHCHCH])(EtCp)* + H*", "abbreviations": {"EtCp": "ethylcyclopentadienyl, C7H9"}, "face": "Ru(10-11)", "about": "Part of a network of reactions for the thermal atomic layer deposition of Ru on itself. The slab was cut from the crystal at rev-vdW-DF2's lattice (a = 2.711, c = 4.276 Å), and is 6.5 Å thick, with its lowest 50% of atoms held. In rev-vdW-DF2 its surface energy is 10% above that of the lowest face that was tried, (0001). In rev-vdW-DF2's tests of this slab with Cl, CO and an adatom, a finer k-mesh than the energies' moved an energy of adsorption by up to 0.02 eV (1.0%), a wider cell (where the site was the same) by 0.008 eV (0.4%), and more held layers by 0.09 eV (4.8%), where the percentages are of those energies' mean size.", "method": "Plane-wave PAW DFT in our DFT code. rev-vdW-DF2 made the structures and vibrations, from starts that learned potentials proposed, and r²SCAN+rVV10, optB88-vdW and RPBE are single points on those structures. optB88-vdW is close kin to rev-vdW-DF2, so their agreement shows little, and RPBE has no dispersion, so it binds large fragments too weakly. A star marks what is adsorbed. Each fragment is alone in its cell on a clean face, where a film that grows is crowded and rough. Energies are electronic, with no zero-point energy unless they say so. The slab is Ru96, with its lowest 48 atoms held, in a cell of 1.59 nm² by 27.5 Å, with a dipole correction. Its k-mesh is 2×2 shifted for structures and 2×2 shifted for energies, which are extrapolated from a Gaussian smearing of 0.2 eV. Each energy had a search for lower electronic states. rev-vdW-DF2's also tested for a magnet, and the other methods have spin only where it found one. Wavenumbers are with the slab held still, so by the reduced mass the stretch of a bond to one of its atoms is too low, by up to about half where that atom is much the lighter. Reactants and products are each at their lowest found, and apart, from runs that aren't among those timed here. For a metal complex that any cycle doses, a whole silane, H2, O2, O3 and N2O, that is only among the forms in which it lands from the gas. Free molecules and solids were relaxed in rev-vdW-DF2 too, in cells and meshes of their own, and each method has one cutoff for them and the slab. Atoms count as bonded within 1.22 times the sum of their covalent radii plus 0.1 Å, and hollows of different stacking aren't told apart.", "search": "The learned potential PET-MAD began 18 scans and 40 guesses with the bonds half made, and refined the lowest, which it also tried at 24 other places. Another learned potential climbed from 32 copies of the lowest tops. DFT tried 3 of the lowest paths, and a lower one may exist. Moves between sites and conformers are taken to be faster than the step. One calculator jumped between all these structures, which is the likely cause of any warning on its trajectory's energy.", "known_errors": ["Against 15 barriers of small molecules on Ru, Rh, Ir and NiAl, derived from measurements (three are those of functionals that match molecular beams, one of them RPBE), the mean absolute error was 0.41 eV (46% of the mean size) in rev-vdW-DF2, 0.50 (55%) in r²SCAN+rVV10, 0.35 (39%) in optB88-vdW and 0.16 (18%) in RPBE. On average rev-vdW-DF2 put the 7 from the gas 0.56 eV (77%) too low, the 5 splittings on the surface 0.29 eV (31%) too low and the 3 recombinations 0.28 eV (22%) too high. In rev-vdW-DF2, 29 differences between them of over 0.2 eV (0.87 on average) were 58% off, and 86% had the right sign. So rev-vdW-DF2 missed our pass mark (0.2 eV and 25%, with differences under 50% off and 85% right in sign). RPBE met it. Trends between faces are barely tested. No measured case had a halogen, a precursor or a large ligand, or was on Mo or a silicide.", "In all 26 whole reactions that were checked against tabulated enthalpies (of metal halides, carbonyls and RuO₄), all four methods put the way from the gaseous precursor to the film too far uphill, by a mean 1.6 to 1.9 eV a molecule (47% to 57% of the mean size). Their spread doesn't show this error, and how it's shared among the steps is unknown.", "A random 162 steps were searched again on PET-MAD alone, about three times as hard and from another seed. In rev-vdW-DF2 its top was over 0.1 eV lower (about 14% of a typical barrier) in 24, and that much higher in 11. Only 10 of the lower ones were converged saddles that lead to the products, and those were at most 0.5 eV lower.", "As a test of the program alone, VASP made r²SCAN+rVV10 single points on the same structures for 1099 steps of smaller fragments without spin. Its barriers differed from our DFT code's by a mean 0.004 eV (0.6% of their mean size), and by at most 0.03."], "outcome": "The top is a saddle that was converged on DFT's forces, with a negative curvature along its mode. DFT relaxations from its two sides gave the structures before and after it. Those could stop at 0.05 eV/Å, so either may be a shelf and no true minimum.", "top_above_the_reactants_eV": {"rev-vdW-DF2": 0.37, "r²SCAN+rVV10": 0.34, "optB88-vdW": 0.51, "RPBE": 0.66, "range": "0.32 eV, 68% of their mean size (0.17 eV without RPBE)"}, "top_above_the_free_molecule_eV": {"rev-vdW-DF2": -1.29, "r²SCAN+rVV10": -1.73, "optB88-vdW": -1.09, "RPBE": 1.23, "range": "2.96 eV, 222% of their mean size (0.64 eV without RPBE)", "signs": "differ, but only by RPBE's"}, "reaction_energy_eV": {"rev-vdW-DF2": -2.95, "r²SCAN+rVV10": -3.21, "optB88-vdW": -2.77, "RPBE": -1.6, "range": "1.61 eV, 61% of their mean size (0.44 eV without RPBE)", "signs": "agree"}, "rates": {"about": "By transition-state theory, at kT/h over the highest in free energy of the top and the two sides, with no tunnelling, diffusion or count of equivalent paths. Where two fragments meet, a constant is per site, and is to be multiplied by both coverages. The adsorbate's atoms vibrate harmonically on a rigid slab, with imaginary modes and those under 50 cm⁻¹ raised to that, which understates the entropy of what is loosely bound.", "°C": [200, 300, 400], "forward": {"rev-vdW-DF2_zero_point_change_to_the_top_eV": -0.16, "rev-vdW-DF2_prefactor_over_the_top_at_300_°C_per_s": "3.9e+12", "log10_rate_constant_per_s": {"rev-vdW-DF2": [10.3, 10.8, 11.1], "r²SCAN+rVV10": [10.7, 11.1, 11.4], "optB88-vdW": [8.8, 9.5, 10.0], "RPBE": [7.2, 8.2, 8.9], "range": [3.5, 2.9, 2.5], "range_without_RPBE": [1.9, 1.6, 1.4]}}, "backward": {"rev-vdW-DF2_zero_point_change_to_the_top_eV": 0.03, "rev-vdW-DF2_prefactor_over_the_top_at_300_°C_per_s": "1.3e+14", "log10_rate_constant_per_s": {"rev-vdW-DF2": [-21.7, -15.4, -10.9], "r²SCAN+rVV10": [-24.1, -17.4, -12.6], "optB88-vdW": [-21.2, -15.0, -10.6], "RPBE": [-10.4, -6.1, -3.0], "range": [13.7, 11.3, 9.6], "range_without_RPBE": [2.9, 2.4, 2.0]}}, "from_the_gas": {"about": "Of an ideal gas that is trapped at every collision, and then either leaves or takes this step, on 15 sites a nm².", "collisions_per_site_and_s_at_10_Pa": [4800.0, 4300.0, 4000.0], "log10_chance_per_collision": {"rev-vdW-DF2": [0.0, 0.0, 0.0], "r²SCAN+rVV10": [0.0, 0.0, 0.0], "optB88-vdW": [0.0, 0.0, 0.0], "RPBE": [-16.2, -14.2, -12.8], "range": [16.2, 14.2, 12.8], "range_without_RPBE": [0.0, 0.0, 0.0]}}}, "in_rev-vdW-DF2": {"apart": {"Ru(EtCp)2*": "C to 1 Ru (×2); C to 2 Ru (×2)", "Ru(cyclo[C(CHCH3)CHCHCHCH])(EtCp)*": "Ru to 5 Ru; C to 1 Ru (×7); C to 2 Ru", "H*": "H to 3 Ru"}, "along_the_path": {"before": {"eV_against_the_top_on_the_structures_mesh": -0.15, "parting_C22–H23_Å": 1.14, "bonded": "C to 1 Ru (×2); C to 2 Ru (×2); H to 1 Ru"}, "top": {"eV_against_the_top_on_the_structures_mesh": 0.0, "parting_C22–H23_Å": 1.46, "bonded": "C to 1 Ru (×4); H to 1 Ru; C to 2 Ru (×2)"}, "after": {"eV_against_the_top_on_the_structures_mesh": -0.62, "parting_C22–H23_Å": 2.93, "bonded": "C to 1 Ru (×5); H to 3 Ru"}}, "at_the_top": {"bonds_to_the_slab_Å": {"C22–Ru(s)": [2.32], "H23–Ru(s)": [1.71], "C25–Ru(s)": [2.36], "C26–Ru(s)": [2.23], "C28–Ru(s)": [2.32, 2.41], "C30–Ru(s)": [2.28, 2.41], "C32–Ru(s)": [2.22]}, "own_bonds_Å": {"C2–C6": 1.53, "Ru1–C9": 2.16, "C6–C9": 1.5, "Ru1–C10": 2.16, "C9–C10": 1.44, "Ru1–C12": 2.17, "C10–C12": 1.44, "Ru1–C14": 2.17, "C12–C14": 1.44, "Ru1–C16": 2.15, "C9–C16": 1.44, "C14–C16": 1.44, "C18–C22": 1.52, "Ru1–C25": 2.32, "C22–C25": 1.46, "Ru1–C26": 2.3, "C25–C26": 1.48, "Ru1–C28": 2.24, "C26–C28": 1.49, "Ru1–C30": 2.23, "C28–C30": 1.49, "Ru1–C32": 2.25, "C25–C32": 1.48, "C30–C32": 1.5}, "bader_charge_e": -0.29, "bader_charges_e": {"Ru1": 0.63, "C2": 0.03, "C6": 0.07, "C9": -0.08, "C10": -0.11, "C12": -0.1, "C14": -0.1, "C16": -0.1, "C18": 0.03, "C22": -0.05, "C25": -0.14, "C26": -0.2, "C28": -0.25, "C30": -0.25, "C32": -0.22}, "work_function_eV": {"clean": 5.2, "with_it": 3.84}, "d_band_centre_of_the_bonded_atoms_when_clean_eV": -1.37, "largest_move_of_a_slab_atom_Å": 0.16, "wavenumbers_cm-1": "778i 30 41 47 61 81 86 106 115 151 174 194 213 220 222 247 270 296 333 359 373 387 413 424 428 451 465 513 564 583 592 602 619 700 735 742 766 775 803 807 817 834 836 846 869 874 885 918 939 950 964 1004 1010 1028 1029 1037 1041 1057 1088 1119 1136 1177 1188 1201 1212 1215 1248 1298 1305 1345 1353 1356 1366 1368 1377 1419 1424 1425 1438 1447 1453 1741 2640 2707 2894 2908 2941 2945 2959 2986 3001 3012 3019 3082 3089 3120 3127 3136 3144", "structure_Å": "Ru1 0.00 0.00 3.72; C2 -3.43 -1.52 4.26; H3 -2.88 -1.71 3.32; H4 -4.50 -1.55 4.02; H5 -3.21 -2.34 4.95; C6 -3.05 -0.16 4.86; H7 -3.63 0.00 5.79; H8 -3.36 0.65 4.17; C9 -1.60 0.01 5.17; C10 -0.65 -1.01 5.51; H11 -0.85 -2.08 5.56; C12 0.63 -0.40 5.76; H13 1.54 -0.91 6.04; C14 0.48 1.02 5.57; H15 1.26 1.77 5.68; C16 -0.89 1.27 5.21; H17 -1.33 2.24 4.99; C18 2.00 -3.26 3.17; H19 2.87 -3.93 3.26; H20 1.63 -3.02 4.18; H21 1.22 -3.81 2.63; C22 2.39 -1.98 2.45; H23 3.22 -2.57 1.41; H24 3.24 -1.46 2.91; C25 1.31 -1.05 2.12; C26 1.44 0.42 1.98; H27 2.28 0.99 2.38; C28 0.09 1.00 1.71; H29 -0.20 2.03 2.06; C30 -0.89 -0.13 1.68; H31 -1.96 0.00 2.02; C32 -0.13 -1.39 1.96; H33 -0.58 -2.31 2.31; Ru(s) 2.33 -1.85 0.14; Ru(s) 1.47 0.70 -0.23; Ru(s) -0.62 2.42 0.02; Ru(s) -0.33 -1.45 -0.25; Ru(s) -2.39 0.29 0.02"}}, "notes": ["Ru(EtCp)2* is taken as it lands from the gas, with no full bond from its Ru to the slab. A form with one may be much lower, and may be the one in which it lands on another face.", "Whatever has over nine atoms other than H is in a wider cell than the rest. Each energy is taken against its own cell's clean slab.", "In RPBE the reactant lies above the free molecule at this structure, so that method's rates here mean little."], "doubts": ["Some of these results are doubtful; see the notes after them."], "notes_on_the_results": {"doubts": ["Ru(cyclo[C(CHCH3)CHCHCHCH])(EtCp)* has a ring that lies on the slab, and holds its Ru by only one carbon, so it's well on the way to splitting."]}, "run_times": ["a search for a fragment's poses with the learned potential PET-MAD (129 atoms): 1,584 s on 16 vCPUs (AMD EPYC).", "a search for a step's saddles with the learned potential PET-MAD (129 atoms): 962 s on 16 vCPUs (Intel Xeon).", "rev-vdW-DF2 search for a saddle and its ends in our DFT code, with the learned potential PET-MAD choosing the steps, 2 runs (129 atoms): 2,374 to 2,891 s each on 16 vCPUs (AMD EPYC, Intel Xeon).", "rev-vdW-DF2 relaxation of a slab in our DFT code (96 atoms): 107 s on 16 vCPUs (Intel Xeon).", "rev-vdW-DF2 single point on a slab in our DFT code, with a search for lower electronic states, 3 runs (96 to 129 atoms): 41 to 831 s each on 16 vCPUs (AMD EPYC, Intel Xeon).", "r²SCAN+rVV10 single point on a slab in our DFT code, with a search for lower electronic states, 2 runs (96 to 129 atoms): 284 to 1,290 s each on 16 vCPUs (AMD EPYC, Intel Xeon).", "optB88-vdW single point on a slab in our DFT code, with a search for lower electronic states, 2 runs (96 to 129 atoms): 58 to 84 s each on 16 vCPUs (AMD EPYC).", "RPBE single point on a slab in our DFT code, with a search for lower electronic states, 2 runs (96 to 129 atoms): 48 to 52 s each on 16 vCPUs (AMD EPYC).", "searches for saddles and their ends with a learned potential, and not DFT (129 atoms): 24 s on one shared H100.", "rev-vdW-DF2 force constants of an adsorbate by finite differences in our DFT code, 6 runs (129 atoms): 1,210 to 4,247 s each on 16 vCPUs (AMD EPYC, Intel Xeon)."]}